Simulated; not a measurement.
{"step": "Ge–Ge + H₂ → Ge–H + H–Ge", "site": "a vacancy of O", "place": "2.1 Å into the amorphous GeO₂ from interface 1, Ge(001) under GeO₂", "stack": "GeO₂ on Ge(001)", "series": ["the reactions of one O vacancy (at O141, a vacancy of O) in a stack of GeO₂ on Ge(001), by the reagent", "the step Ge–Ge + H₂ → Ge–H + H–Ge, at the O vacancy of amorphous GeO₂ in a stack of GeO₂ on Ge(001), by its depth at interface 1, Ge(001) under GeO₂"], "model": "The clean cell has 193 atoms and is 11.4 × 11.4 Å in the plane. It repeats 18 Å of Ge and 11 Å of amorphous GeO₂, with no vacuum. In the plane the Ge has r²SCAN's lattice constant (a = 5.677 Å). The film is one small, fully bonded network of about 3.6 g/cm³, which stands in for the glass. The channel's atoms with one, two and three bonds to O number 4, 4 and 0 at interface 1, and 1, 4 and 3 at interface 2. The cell is one of 48 networks that were annealed by switching bonds under a model of springs, with six H atoms on chosen sorts of site. The learned potential PET-MAD relaxed the lowest, and r²SCAN chose among eight for a low energy, a clean gap, a small field in the channel and a usual density. The cell was aged until 47 anneals and pushes with PET-MAD proposed nothing that r²SCAN put 0.01 eV lower. r²SCAN then relaxed its atoms and its period. A real interface has many local structures, and this is only one.", "method": "Plane-wave PAW DFT in our DFT code, with waves that fade out about a cutoff of 510 eV and end at 561, the one k-point (¼, ¼, ¼) and 0.01 eV of Gaussian smearing. A model of springs sketched routes for this step, with its possible partners and the sides from which they meet. A learned potential followed those, and proposed 3 routes. The meta-GGA r²SCAN took a single point at each one's top, and relaxed the ends of the lowest 2, with all atoms free in a fixed lattice. It ran a climbing-image nudged elastic band of five inner images on 1 of them. The screened hybrid HSE06 then relaxed that route's ends and band again. The values in the double range-separated hybrid HISS are single points on HSE06's structures. The values in r²SCAN+rVV10 and the GGA RPBE are single points on r²SCAN's structures. The periodic images of each stage's fitted dipole are removed by this study's own model of layered dielectrics. Every functional's start, top and end were solved with a search for lower electronic states. This is one step at one site of one model, and another mechanism can be lower. The energies have no vibrations, tunnelling or temperature.", "known_errors": "Against 10 measured activation energies of H₂'s reaction with dangling bonds and of the H's loss, with zero-point terms, HSE06 was 0.35 eV off on average (16% of their size). That missed our marks, but beat predicting no change between like cases. The others' mean misses were: HISS 0.36 eV (17%), r²SCAN 0.39 eV (18%). At the Si and Ge of a channel, its barriers counted from H₂ in the gas were on average 0.33 eV too low (21%), and its energies to free an H atom 0.48 eV too high (18%). Some of the measured barriers count from H₂ dissolved in the oxide, which could move that first error by 0.1 eV (6%) either way. Those are all in Si, SiGe, SiC or SiO₂, and no other material's, passivant's or step's energy was checked. In 162 cases drawn at random, a wider search from another seed found a top over 0.1 eV lower in r²SCAN for 11, by up to 1.05 eV (65% of its barrier). In 124 cases, VASP's r²SCAN barrier on the same structures differed by 0.01 eV on average (0.9%). A site alone was relaxed once from the clean stack's structure, with no search for lower forms. ", "notes": ["In HSE06 and r²SCAN an atom over 5 Å away moves by over 0.4 Å between the ends, so the energies may include a change in the stack itself."], "conventions": "The reaction energy is the end's less the start's. Each is this route's own local minimum, with the reactants or the products side by side, and their lowest form can lie well under it. Atoms keep their numbers in the clean stack, but for added ones and the site's own H, which follow those, and z runs across the layers. Each near atom is given in one periodic image, so a bond may cross the cell's edge. An IAO charge is an atom's charge in our DFT code's intrinsic atomic orbitals.", "bonds_in_HSE06": {"broken": ["Ge126–Ge131", "H194–H195"], "formed": ["Ge126–H195", "Ge131–H194"]}, "barrier_eV": {"HSE06": 2.63, "HISS": 2.85, "r²SCAN": 2.54, "r²SCAN+rVV10": 2.53, "RPBE": 2.43}, "reverse_barrier_eV": {"HSE06": 2.0, "HISS": 2.16, "r²SCAN": 1.96, "r²SCAN+rVV10": 1.97, "RPBE": 1.92}, "reaction_energy_eV": {"HSE06": 0.63, "HISS": 0.69, "r²SCAN": 0.58, "r²SCAN+rVV10": 0.56, "RPBE": 0.51}, "eV over the neutral site alone and H₂ in the gas": {"start": {"HSE06": 0.26, "HISS": 0.21, "r²SCAN": 0.18, "r²SCAN+rVV10": 0.08, "RPBE": 0.52}, "top": {"HSE06": 2.88, "HISS": 3.06, "r²SCAN": 2.72, "r²SCAN+rVV10": 2.61, "RPBE": 2.96}, "end": {"HSE06": 0.89, "HISS": 0.9, "r²SCAN": 0.76, "r²SCAN+rVV10": 0.64, "RPBE": 1.04}}, "agreement_of_the_functionals": {"spread_of_the_barrier": "0.42 eV, or 16% of HSE06's barrier", "all_give_the_reaction_energy_one_sign": true}, "paths": {"HSE06": {"distance_along_it_angstrom": [0.0, 1.36, 2.71, 4.33, 5.64, 7.16, 9.12], "uncorrected_energy_eV": [0.0, 0.04, 0.15, 0.48, 2.63, 0.96, 0.63], "lengths_angstrom": {"Ge126–Ge131": [2.41, 2.41, 2.41, 2.44, 2.84, 3.4, 3.27], "Ge126–H195": [3.66, 2.96, 2.59, 2.3, 1.72, 1.51, 1.51], "Ge131–H194": [4.76, 4.49, 3.66, 2.87, 1.95, 1.5, 1.52], "H194–H195": [0.74, 0.74, 0.74, 0.74, 1.08, 1.76, 2.07]}}, "r²SCAN": {"distance_along_it_angstrom": [0.0, 1.19, 2.55, 4.13, 5.74, 7.44, 9.0], "uncorrected_energy_eV": [0.0, 0.05, 0.14, 0.44, 2.54, 0.8, 0.58], "lengths_angstrom": {"Ge126–Ge131": [2.41, 2.41, 2.42, 2.44, 2.88, 3.4, 3.29], "Ge126–H195": [3.68, 3.02, 2.64, 2.41, 1.73, 1.51, 1.51], "Ge131–H194": [4.78, 4.54, 3.78, 3.06, 1.98, 1.5, 1.51], "H194–H195": [0.74, 0.74, 0.74, 0.74, 1.04, 1.81, 2.08]}}}, "hydrogen's_vibrations_in_r²SCAN": {"moving_atoms_with_all_others_held": ["H194", "H195"], "harmonic_modes_per_cm": {"start": [195, 277, 337, 465, 581, 4414], "top": ["1305i", 690, 994, 1066, 1558, 1646], "end": [656, 696, 799, 977, 2181, 2207], "H₂ in the gas": [4437]}, "zero_point_energy_to_add_eV": {"barrier": {"H": -0.019, "D": -0.014}, "top_over_H₂_in_the_gas": {"H": 0.09, "D": 0.07}, "reverse_barrier": {"H": -0.097, "D": -0.068}, "reaction_energy": {"H": 0.077, "D": 0.055}}}, "rates": {"about": "Estimates as (kT/h) exp(−barrier/kT), with any zero-point term above, and with no entropy or tunnelling. They are for atoms that already lie as at that end, so the supply of a reactant isn't in them. A barrier under 0.15 eV has none, nor has a path with no top between its ends, or an end that is held or that lies over a dip. The isotope ratio is from the harmonic partition functions of the modes above. An error of 0.1 eV is a factor of 18 at 125 °C, and of 6 at 400 °C.", "forward at 125 °C": {"log10_per_second": {"HSE06": -20.1, "HISS": -22.9, "r²SCAN": -19.0, "r²SCAN+rVV10": -18.9, "RPBE": -17.6}, "spread_in_decades": 5.3, "rate_over_that_with_D_for_every_moving_H": 2.4}, "forward at 400 °C": {"log10_per_second": {"HSE06": -6.4, "HISS": -8.0, "r²SCAN": -5.7, "r²SCAN+rVV10": -5.7, "RPBE": -4.9}, "spread_in_decades": 3.1, "rate_over_that_with_D_for_every_moving_H": 2.2}, "reverse at 125 °C": {"log10_per_second": {"HSE06": -11.2, "HISS": -13.2, "r²SCAN": -10.7, "r²SCAN+rVV10": -10.8, "RPBE": -10.2}, "spread_in_decades": 3.0, "rate_over_that_with_D_for_every_moving_H": 2.6}, "reverse at 400 °C": {"log10_per_second": {"HSE06": -1.1, "HISS": -2.3, "r²SCAN": -0.8, "r²SCAN+rVV10": -0.9, "RPBE": -0.5}, "spread_in_decades": 1.8, "rate_over_that_with_D_for_every_moving_H": 1.9}}, "electrons_in_HSE06": {"gap of Ge, eV": 0.67, "start": {"iao_charges": {"H194": -0.02, "H195": 0.0, "Ge126": 1.23, "Ge131": 1.25}}, "top": {"iao_charges": {"H194": 0.07, "H195": -0.09, "Ge126": 1.38, "Ge131": 1.13}, "localised orbitals over the valence edge of Ge": [{"eV": -1.49, "spin": "both", "filling": 1.0, "largest_shares": {"H195": 0.08, "Ge131": 0.06, "H194": 0.05, "O192": 0.04}}]}, "end": {"iao_charges": {"H194": -0.11, "H195": -0.1, "Ge126": 1.36, "Ge131": 1.38}}}, "ends_in_HSE06": {"start": [{"atom": "H194", "bonds_angstrom": {"H195": 0.742}}, {"atom": "H195", "bonds_angstrom": {"H194": 0.742}}, {"atom": "Ge126", "bonds_angstrom": {"O147": 1.761, "O145": 1.768, "O156": 1.788, "Ge131": 2.408}, "bond_angles_degrees": [94.4, 105.2, 106.6, 107.2, 116.6, 123.0]}, {"atom": "Ge131", "bonds_angstrom": {"O188": 1.727, "O192": 1.753, "O146": 1.784, "Ge126": 2.408}, "bond_angles_degrees": [93.4, 104.7, 109.8, 112.4, 114.8, 121.3]}], "end": [{"atom": "H194", "bonds_angstrom": {"Ge131": 1.516}}, {"atom": "H195", "bonds_angstrom": {"Ge126": 1.513}}, {"atom": "Ge126", "bonds_angstrom": {"H195": 1.513, "O147": 1.762, "O156": 1.777, "O145": 1.791}, "bond_angles_degrees": [99.3, 105.8, 106.8, 107.4, 116.1, 122.1]}, {"atom": "Ge131", "bonds_angstrom": {"H194": 1.516, "O188": 1.745, "O192": 1.755, "O146": 1.767}, "bond_angles_degrees": [103.3, 105.2, 107.0, 110.0, 115.2, 116.3]}]}, "near_atoms_in_HSE06_angstrom": {"start": {"H195": [1.32, -1.95, 1.31], "H194": [0.65, -1.64, 1.33], "Ge126": [-1.7, -0.71, -0.34], "O147": [-1.46, -1.28, 1.3], "O145": [-0.5, -1.22, -1.54], "O172": [1.03, 1.34, 1.83], "O134": [1.34, 2.06, -0.82], "Ge97": [2.2, 0.82, -1.75], "Ge131": [-2.54, 1.54, -0.21], "Ge92": [0.44, -0.45, -2.9], "O183": [2.96, -0.23, -0.54], "Ge118": [1.51, 2.66, 0.8], "O156": [-3.26, -1.41, -0.86], "Ge124": [1.97, 0.59, 3.08], "O188": [-1.88, 2.68, 0.92], "O186": [3.21, -0.52, 2.48], "O192": [-2.58, 2.41, -1.73], "Ge129": [-2.1, -2.22, 2.63], "O175": [0.79, -0.26, 4.03], "O135": [0.52, 4.08, 0.95], "O146": [-4.18, 1.02, 0.24], "H99": [-1.83, -3.2, -1.93], "Ge121": [3.86, -1.71, -0.4], "O167": [3.25, -2.84, 0.8], "Ge122": [-4.71, -0.47, -0.51], "O190": [-0.78, -2.59, 3.73], "Ge89": [-2.88, 1.84, -3.39], "Ge109": [0.69, -1.96, 4.42], "O144": [1.42, -4.73, 0.08], "Ge114": [-2.36, 3.32, 2.46], "O137": [-2.8, -3.7, 2.08], "O189": [-1.04, 3.38, 3.59], "O166": [-3.46, -1.45, 3.45], "O136": [2.17, -2.77, 3.85], "O152": [-3.57, 2.25, 3.09]}, "top, those over 0.1 Å from the start": {"H195": [0.0, 0.0, 0.0], "H194": [-0.85, 0.66, -0.08], "Ge126": [-1.4, -0.95, -0.32], "O147": [-1.29, -1.39, 1.37], "O145": [-0.64, -1.41, -1.85], "Ge131": [-2.52, 1.66, -0.18], "O156": [-3.08, -1.32, -0.75], "O188": [-2.14, 3.02, 0.86], "O192": [-2.73, 2.46, -1.75], "O146": [-4.13, 1.02, 0.34], "H99": [-1.97, -3.35, -1.82], "Ge122": [-4.6, -0.46, -0.44], "Ge114": [-2.49, 3.44, 2.5], "O137": [-2.93, -3.59, 2.02], "O152": [-3.64, 2.33, 3.13]}, "end, those over 0.1 Å from the start": {"H195": [-0.77, 0.62, -0.58], "H194": [-1.98, 1.2, 0.99], "Ge126": [-1.32, -0.77, -0.41], "O147": [-1.15, -1.21, 1.29], "O145": [-0.4, -1.61, -1.7], "Ge131": [-2.98, 1.99, 0.16], "Ge92": [0.53, -0.62, -2.92], "O183": [3.07, -0.25, -0.55], "O156": [-3.04, -0.98, -0.8], "O188": [-2.91, 3.58, 0.86], "O192": [-2.57, 2.21, -1.54], "Ge129": [-2.01, -2.09, 2.54], "O135": [0.24, 3.89, 0.85], "O146": [-4.54, 1.17, 0.3], "H99": [-1.99, -3.27, -1.82], "O167": [3.17, -2.83, 0.72], "O190": [-0.75, -2.66, 3.63], "Ge89": [-2.85, 1.76, -3.24], "O144": [1.33, -4.83, 0.2], "Ge114": [-2.81, 3.83, 2.59], "O137": [-2.9, -3.28, 1.67], "O189": [-1.34, 3.56, 3.49], "O166": [-3.34, -1.33, 3.43], "O152": [-3.94, 2.7, 3.25]}}, "run_times": ["r²SCAN relaxation in our DFT code (193 atoms): 119 s on 16 vCPUs (AMD EPYC).", "r²SCAN single point with a search for lower states in our DFT code, 5 runs (192 to 194 atoms): 159 to 577 s each on 16 vCPUs (AMD EPYC, AMD EPYC 9755, Intel Xeon).", "sketches of the reaction's routes from a model of springs: 4 s on 2 vCPUs (Intel Xeon).", "searches for saddles and their ends with a learned potential, and not DFT (194 atoms): 44 s on one shared H100.", "r²SCAN single point in our DFT code, 3 runs (194 atoms): 45 to 205 s each on 16 vCPUs (AMD EPYC, Intel Xeon Platinum 8259CL).", "r²SCAN relaxation of a reaction's end in our DFT code, 5 runs (192 to 194 atoms): 145 to 893 s each on 16 vCPUs (AMD EPYC, AMD EPYC 9755, Intel Xeon).", "r²SCAN elastic band in our DFT code (194 atoms): 1,377 s on 32 vCPUs (AMD EPYC 9755).", "HSE06 relaxation in our DFT code (193 atoms): 317 s on 32 vCPUs (AMD EPYC).", "HSE06 single point with a search for lower states in our DFT code (193 atoms): 48 s on one H200.", "HSE06 relaxation of a reaction's end in our DFT code (194 atoms): 276 s on 32 vCPUs (Intel Xeon).", "HSE06 relaxation of a reaction's end in our DFT code, 2 runs (192 to 194 atoms): 16 to 20 s each on one H100.", "HSE06 elastic band in our DFT code (194 atoms): 166 s on one H100.", "HSE06 single point with a search for lower states in our DFT code, 4 runs (192 to 194 atoms): 43 s each on one H100.", "HISS single point with a search for lower states in our DFT code, 4 runs (192 to 194 atoms): 57 to 58 s each on one H100.", "HISS single point with a search for lower states in our DFT code (193 atoms): 60 s on one H200.", "RPBE single point with a search for lower states in our DFT code, 5 runs (192 to 194 atoms): 128 to 177 s each on 16 vCPUs (AMD EPYC, Intel Xeon).", "r²SCAN+rVV10 single point with a search for lower states in our DFT code, 5 runs (192 to 194 atoms): 166 to 777 s each on 16 vCPUs (AMD EPYC, Intel Xeon).", "r²SCAN displacements of hydrogen in our DFT code, 3 runs (194 atoms): 467 to 1,035 s each on 16 vCPUs (AMD EPYC, AMD EPYC 9755, Intel Xeon)."]}